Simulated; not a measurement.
{"formula": "Sb2S3", "space_group": "Pnma", "property": "Mössbauer parameters", "of": {"nucleus": "121Sb"}, "method": {"name": "r²SCAN+rVV10", "program": "our DFT code", "known_error": "In our tests its isomer shifts missed 16 measured ones by 0.5 mm/s on average, and its quadrupole couplings missed 83 measured ones of various elements, three of them Sb's, by 10% in the median."}, "notes": ["The parameters are for atoms at rest. The coupling is eQVzz, for a tabulated quadrupole moment Q of −543 mb (Stone, IAEA, INDC(NDS)-0833, 2021). A site's number counts its element's sites in the structure's order.", "The isomer shift is against InSb, from the density at the nucleus by a straight line that is fitted to measured shifts. In our tests that line put InSb itself at +0.47 mm/s, and not at zero. How well it ranks similar crystals hasn't been tested.", "Spin–orbit coupling is left out, which can move the gradients at and beside Sb. In our tests it moved some heavy elements' by next to nothing, and Bi's in Bi₂Se₃ by over half.", "The remaining notes are on the crystal's structure and ground state.", "The gap in r²SCAN+rVV10 is typically 20 to 30% too narrow, by our tests."], "caution": "The crystal's structure or ground state is in some doubt; see the notes after the results.", "values": {"sites": {"Sb1": {"isomer_shift_mm_per_s": -5.98, "quadrupole_coupling_mm_per_s": 7.69, "Vzz_1e21_V_per_m2": -17.5, "asymmetry": 0.36, "Vzz_axis": "at 44° to its shortest bond (to S)"}, "Sb2": {"isomer_shift_mm_per_s": -6.37, "quadrupole_coupling_mm_per_s": 9.14, "Vzz_1e21_V_per_m2": -20.9, "asymmetry": 0.04, "Vzz_axis": "at 12° to its shortest bond (to S)"}}, "mean_isomer_shift_mm_per_s": -6.17}, "structure": {"cell": {"a": 11.479, "b": 3.842, "c": 11.214}, "sites": [["Sb", "4c", 0.0289, 0.25, 0.1732], ["Sb", "4c", 0.3526, 0.25, 0.965], ["S", "4c", 0.0496, 0.25, 0.6223], ["S", "4c", 0.2046, 0.25, 0.3091], ["S", "4c", 0.376, 0.25, 0.5608]], "relaxed_in": "r²SCAN+rVV10", "starting_structure": "a calculated one from the Materials Project"}, "ground_state": {"method": "r²SCAN+rVV10", "program": "our DFT code", "energy_above_hull_meV_per_atom": 0, "magnetic_order": "none"}, "notes_on_the_results": {"notes": ["By Löwdin's projections, Sb1's valence shell holds 1.87 s and 2.37 p electrons, of which the p orbital along the axis of Vzz holds 0.89 electrons, and the two across it 0.74 each on average; Sb2's valence shell holds 1.87 s and 2.36 p electrons, of which the p orbital along the axis of Vzz holds 0.87 electrons, and the two across it 0.74 each on average. These counts move charge from anions to cations, so they compare only between sites with like neighbours, and to about 0.03 electron. So small an imbalance says little about the gradient. In a few test crystals an s electron was worth about −19 mm/s of shift, and a p electron +1.", "The remaining notes are on the crystal's structure and ground state.", "The crystal's relaxation began in space group Pmn2_1 with 20 atoms in the primitive cell, and ended within 0.03 Å of the higher symmetry of space group Pnma.", "Only estimates put some other structures of this formula higher, so one may still be lower. They rest partly on a stored DFT result in ABINIT's r²SCAN, shifted by a fit to the scale of our DFT code's r²SCAN+rVV10, and partly on a structure that a learned potential relaxed, and DFT didn't."]}, "run_times": {"this_property": ["Our DFT code, r²SCAN+rVV10 single point with electric field gradients (20 atoms, 90 k-points): 7 s on 16 vCPUs (AMD EPYC).", "Our DFT code, r²SCAN+rVV10 single point (20 atoms, 90 k-points): 30 s on 16 vCPUs (AMD EPYC).", "Together these used 9.9 vCPU-minutes."]}}